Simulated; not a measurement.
{"formula": "FePt9Ga2", "space_group": "P4/mmm", "property": "relaxed structure and formation energy", "method": {"name": "r²SCAN", "program": "our DFT code", "known_error": "On magnetic metals in our tests, it missed measured formation enthalpies by 0.08 eV per atom and volumes by 2% on average. Its competing phases and elements may have used any of our builds. Put on one zero, their energies agreed within 0.13 meV per atom in nine of ten, but about one magnetic run in fifty ended in another state."}, "notes": ["A learned potential took the relaxation's first steps, and DFT finished it. No distortion of lower symmetry was looked for, except any that an order of spins or orbitals brings, so the crystal may be unstable against one.", "The values with spin–orbit coupling rest on a further run, with no atom moved and the spins started along c. All the others leave it out. In our tests on six compounds, our DFT code and VASP differed by 0.01 eV per atom on average in the coupling's effect on the formation energy.", "The hull is built from a list of measured and predicted phases of these elements, in the same method. Most of those were relaxed by a learned potential and then loosely by DFT, which in a few left the potential's cell as it was.", "In our tests the cohesive energies of 22 transition metals missed by 0.4 eV per atom on average, and a compound carries its elements' errors in proportion.", "The states at the Fermi level are averaged over about 0.1 eV.", "A label such as Pt1 counts that element's sites, in the structure's order.", "The formation energy is relative to ferromagnetic bcc Fe, fcc Pt and α-Ga.", "Our list of phases has no other structure of this formula, so none was compared.", "r²SCAN puts the magnetic metals Cr, Fe and Co too low in energy beside many of their compounds, so one that has been made can seem unstable, most of all where that element is among its competing phases. In our tests, the formation energies of CoSb, Co₂P, Zr₂Co, HfCo₂, FeGe, FeSi and Cr₃Si lay about 0.1 to 0.2 eV per atom above measured ones, but those of Pt's alloys with Cr or Fe (CrPt₃, FePt, FePt₃ and Fe₃Pt) lay about as far below.", "r²SCAN can give a metal moments that are too large, or that the real one lacks, and can choose the wrong order."], "values": {"formation_energy_eV_per_atom": -0.406, "energy_above_hull_meV_per_atom": 12, "cohesive_energy_eV_per_atom": 5.53, "band_gap_eV": 0.0, "states_at_fermi_level_per_eV_per_atom": 0.64, "unenhanced_sommerfeld_coefficient_mJ_per_K2_per_mol_of_atoms": 1.51, "density_g_per_cm3": 18.19, "volume_Å3_per_atom": 14.84, "magnetic_order": "antiferromagnetic", "kind_of_order_is_decided_in_this_method": true, "net_moment_μB_per_formula_unit": 0.0, "formation_energy_with_spin_orbit_eV_per_atom": -0.38, "band_gap_with_spin_orbit_eV": 0.0, "states_at_fermi_level_with_spin_orbit_per_eV_per_atom": 0.68, "dimensions_of_bonding": 3, "is_polar": false, "nearest_neighbours_Å": {"Fe–Pt": 2.74, "Pt–Pt": 2.74, "Pt–Ga": 2.76}, "neighbours": {"Fe": "12 Pt (8 at 2.74 and 4 at 2.76 Å) [cuboctahedron]", "Pt1": "8 Pt at 2.74 Å and 4 Fe at 2.76 Å [cuboctahedron]", "Pt2": "8 Pt at 2.76 Å and 4 Ga at 2.76 Å [cuboctahedron]", "Pt3": "4 Ga at 2.76 Å and 8 Pt (4 at 2.76 and 4 at 2.77 Å) [cuboctahedron]", "Pt4": "2 Fe at 2.74 Å, 8 Pt (2 at 2.74, 4 at 2.76 and 2 at 2.77 Å) and 2 Ga at 2.78 Å [cuboctahedron]", "Ga": "12 Pt (8 at 2.76 and 4 at 2.78 Å) [cuboctahedron]"}, "shortest_distances_of_other_pairs_Å": {"Fe–Fe": 3.9, "Ga–Ga": 3.9, "Fe–Ga": 3.91}, "lowest_mixture_of_other_formulas": [{"formula": "Pt3Ga", "space_group": "P4/mbm", "share_of_atoms": 0.667, "formation_energy_eV_per_atom": -0.48, "structure_is_from": "the Materials Project"}, {"formula": "FePt3", "space_group": "Pm-3m", "share_of_atoms": 0.333, "formation_energy_eV_per_atom": -0.297, "structure_is_from": "the Materials Project"}], "energy_above_that_mixture_meV_per_atom": 12}, "structure": {"cell": {"a": 3.898, "c": 11.723}, "sites": [["Fe", "1a", 0, 0, 0], ["Pt", "1c", 0.5, 0.5, 0], ["Pt", "2e", 0, 0.5, 0.5], ["Pt", "2h", 0.5, 0.5, 0.3328], ["Pt", "4i", 0, 0.5, 0.1646], ["Ga", "2g", 0, 0, 0.3336]], "relaxed_in": "r²SCAN", "before_relaxation": {"source": "a calculated one from the Alexandria database", "space_group": "P4/mmm", "cell": {"a": 3.937, "c": 11.807}, "sites": [["Fe", "1a", 0, 0, 0], ["Pt", "1c", 0.5, 0.5, 0], ["Pt", "2e", 0, 0.5, 0.5], ["Pt", "2h", 0.5, 0.5, 0.3321], ["Pt", "4i", 0, 0.5, 0.1633], ["Ga", "2g", 0, 0, 0.3333]]}}, "run_times": {"relaxation_and_ground_state": ["The learned potential PET-OMat, first guess at the structure, which DFT may not use (12 atoms): 7 s on 4 vCPUs (Intel Xeon).", "Our DFT code, r²SCAN single point, 7 runs (12 atoms): from 11 s (243 k-points, light settings) to 21 s (256 k-points, spin-polarised, light settings) on 4 vCPUs (AMD EPYC), summing to 1.9 min.", "Our DFT code, r²SCAN single point, 7 runs (spin-polarised): from 11 s (24 atoms, 100 k-points, light settings) to 51 s (24 atoms, 270 k-points) on 16 vCPUs (AMD EPYC), summing to 2.5 min.", "Our DFT code, r²SCAN relaxation, 2 runs (spin-polarised, 5 steps): 13 s (12 atoms, 196 k-points) and 45 s (24 atoms, 120 k-points) on 16 vCPUs (AMD EPYC).", "Our DFT code, r²SCAN single point with band energies (24 atoms, 270 k-points, bands at 120 k-points, spin-polarised): 80 s on 16 vCPUs (AMD EPYC).", "Our DFT code, r²SCAN single point with density of states (24 atoms, 48 k-points, 384-point k-mesh for the density of states, spin-polarised): 35 s on 16 vCPUs (AMD EPYC).", "Our DFT code, r²SCAN+SOC single point with density of states (24 atoms, 48 k-points, 384-point k-mesh for the density of states): 2.5 min on 16 vCPUs (AMD EPYC).", "Together these used 2.2 vCPU-hours."]}}